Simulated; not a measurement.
{"formula": "Sn4O(PO4)2", "space_group": "P2_1/c", "property": "electric field gradients and quadrupole couplings", "method": {"name": "r²SCAN", "program": "dft", "known_error": "In our tests on 74 crystals, 83 quadrupole couplings of various elements lay typically 10% from the measured ones, and within 25% four times in five, though small ones can be far off."}, "notes": ["The gradients are for atoms at rest. Vzz is the tensor's principal value of largest size. A coupling is the size of eQVzz/h, for the isotope's tabulated quadrupole moment Q (Stone, IAEA, INDC(NDS)-0833, 2021). A site's number counts its element's sites in the structure's order.", "Spin–orbit coupling is left out, which can move the gradients at and beside Sn. In our tests it moved some heavy elements' by next to nothing, and Bi's in Bi₂Se₃ by over half.", "The remaining notes are on the crystal's structure and ground state.", "A crystal with this formula and space group has been made, but this one began from another, predicted structure, and needn't have the same arrangement of atoms.", "The gap in r²SCAN is typically 20 to 30% too narrow, by our tests."], "caution": "Some of these results are doubtful; see the notes after them.", "values": {"sites": {"Sn1": {"Vzz_1e21_V_per_m2": -21.4, "asymmetry": 0.21}, "Sn2": {"Vzz_1e21_V_per_m2": -22.7, "asymmetry": 0.3}, "Sn3": {"Vzz_1e21_V_per_m2": -29.0, "asymmetry": 0.07}, "Sn4": {"Vzz_1e21_V_per_m2": -25.7, "asymmetry": 0.34}, "P1": {"Vzz_1e21_V_per_m2": 1.74, "asymmetry": 0.69}, "P2": {"Vzz_1e21_V_per_m2": -0.97, "asymmetry": 0.92}, "O1": {"Vzz_1e21_V_per_m2": 10.1, "asymmetry": 0.26, "Vzz_axis": "towards a neighbouring P", "isotope": "17O", "quadrupole_coupling_size_MHz": 6.27, "highest_NQR_line_MHz": 1.86}, "O2": {"Vzz_1e21_V_per_m2": 10.9, "asymmetry": 0.03, "Vzz_axis": "towards a neighbouring P", "isotope": "17O", "quadrupole_coupling_size_MHz": 6.77, "highest_NQR_line_MHz": 2.03}, "O3": {"Vzz_1e21_V_per_m2": 8.62, "asymmetry": 0.97, "Vzz_axis": "towards a neighbouring P", "isotope": "17O", "quadrupole_coupling_size_MHz": 5.34, "highest_NQR_line_MHz": 1.42}, "O4": {"Vzz_1e21_V_per_m2": 9.51, "asymmetry": 0.22, "Vzz_axis": "towards a neighbouring P", "isotope": "17O", "quadrupole_coupling_size_MHz": 5.88, "highest_NQR_line_MHz": 1.75}, "O5": {"Vzz_1e21_V_per_m2": -5.81, "asymmetry": 0.21, "Vzz_axis": "at 78° to its shortest bond (to Sn)", "isotope": "17O", "quadrupole_coupling_size_MHz": 3.6, "highest_NQR_line_MHz": 1.07}, "O6": {"Vzz_1e21_V_per_m2": 8.76, "asymmetry": 0.52, "Vzz_axis": "at 12° to its shortest bond (to P)", "isotope": "17O", "quadrupole_coupling_size_MHz": 5.42, "highest_NQR_line_MHz": 1.55}, "O7": {"Vzz_1e21_V_per_m2": 10.4, "asymmetry": 0.08, "Vzz_axis": "towards a neighbouring P", "isotope": "17O", "quadrupole_coupling_size_MHz": 6.42, "highest_NQR_line_MHz": 1.92}, "O8": {"Vzz_1e21_V_per_m2": 9.2, "asymmetry": 0.28, "Vzz_axis": "towards a neighbouring P", "isotope": "17O", "quadrupole_coupling_size_MHz": 5.69, "highest_NQR_line_MHz": 1.68}, "O9": {"Vzz_1e21_V_per_m2": 9.0, "asymmetry": 0.37, "Vzz_axis": "at 15° to its shortest bond (to P)", "isotope": "17O", "quadrupole_coupling_size_MHz": 5.57, "highest_NQR_line_MHz": 1.63}}}, "structure": {"cell": {"a": 9.511, "b": 7.155, "c": 14.867, "beta": 109.22}, "sites": [["Sn", "4e", 0.0533, 0.2294, 0.3624], ["Sn", "4e", 0.2877, 0.0541, 0.6011], ["Sn", "4e", 0.3033, 0.5745, 0.5865], ["Sn", "4e", 0.3342, 0.7509, 0.3166], ["P", "4e", 0.034, 0.7061, 0.3814], ["P", "4e", 0.3688, 0.2483, 0.3218], ["O", "4e", 0.0185, 0.0031, 0.1195], ["O", "4e", 0.0906, 0.1603, 0.6207], ["O", "4e", 0.082, 0.7473, 0.2915], ["O", "4e", 0.1739, 0.743, 0.4679], ["O", "4e", 0.2542, 0.7064, 0.1672], ["O", "4e", 0.2427, 0.1372, 0.8396], ["O", "4e", 0.3118, 0.0495, 0.2913], ["O", "4e", 0.4142, 0.1524, 0.7425], ["O", "4e", 0.4904, 0.7472, 0.0891]], "relaxed_in": "r²SCAN", "starting_structure": "a calculated one from the Alexandria database"}, "ground_state": {"method": "r²SCAN", "program": "dft", "energy_above_hull_meV_per_atom": 15, "magnetic_order": "none"}, "notes_on_the_results": {"notes": ["By Löwdin's projections, O1's p orbital along the axis of Vzz holds 1.52 electrons, and the two across it 1.79 each on average; O2's p orbital along the axis of Vzz holds 1.52 electrons, and the two across it 1.80 each on average; O7's p orbital along the axis of Vzz holds 1.52 electrons, and the two across it 1.80 each on average. These counts move charge from anions to cations, so they compare only between sites with like neighbours, and to about 0.03 electron. In our tests such counts followed large changes of a gradient, but not always those of about 10%.", "Where the asymmetry is near 1, Vzz's sign and axis say little.", "The remaining notes are on the crystal's structure and ground state.", "Another structure of this formula, one from the Materials Project in space group P2_1/c too but with its atoms arranged differently, lies 12 meV per atom below the crystal."]}, "run_times": {"this_property": ["r²SCAN single point with electric field gradients (60 atoms, 50 k-points): 19 s on 16 vCPUs (AMD EPYC).", "r²SCAN single point (60 atoms, 50 k-points): 36 s on 16 vCPUs (AMD EPYC).", "Together these used 15 vCPU-minutes."]}}